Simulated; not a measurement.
{"what": "Modifying a surface, as before an etch: added HCl, on bare bixbyite Y₂O₃(111)", "coverage": "9 HCl molecules in the cell, which is 4.6 per nm², or 9 for each (1×1) cell of the unreconstructed face", "series": "The coverage changes, through 1, 3, 6, 9, 12 and 18 in the cell.", "method": "Plane-wave PAW DFT in our DFT code, with a smooth cutoff centred on 570 eV, a Γ-centred 2×2 mesh, a dipole correction, and Gaussian smearing of 0.02 eV, extrapolated to zero. Slabs and gases were relaxed in r²SCAN+rVV10. RPBE, rev-vdW-DF2 and HSE06 are single points on the r²SCAN+rVV10 structures and lattice, and of those only rev-vdW-DF2 has dispersion. The cell keeps the untreated lattice, so a modified layer can be strained. Energies have no zero-point, thermal or spin–orbit terms, and none is a barrier. Each slab's energy had a search for lower electronic states, spin-polarised ones included (a lighter one in HSE06). Each gas is the lowest of a few shapes, in each functional's own lowest spin, which needn't be the measured ground state.", "starting_surface": "Y₄₈O₇₂, over 194.0 Å². The slab was cut from the bulk crystal, with 3 trilayers, of which the lowest is held. Its back is bare and relaxed.", "search": "Basin hopping with short anneals, on the learned potentials PET-MAD-XS and PET-MAD-S (1.6), which have no spin, tried 14,853 structures, with the added atoms on the surface, in its bonds and beneath it. From the lowest, 200 more were tried on another learned potential. The lowest structures at a neighbouring coverage (after a further search) and with other added elements were also tried here, first on a learned potential. The structure shown was missed by this coverage's own search, and found by a further search from a neighbouring coverage's lowest. The surface's own atoms could move, but none was added or lost. A structure didn't count if a molecule had come off (but for a hydride that hydrogen bonds hold), if two like added atoms had bonded, if one lay among the held atoms, or if it stood over 6 Å above the starting top. DFT calculated 22 of them and relaxed 16, with PET-MAD-S choosing the optimiser's steps. The lowest in this cell needn't be the real surface's form, nor one that it can reach.", "known_errors": "This surface's values haven't been checked against measurements. On elemental metals, r²SCAN+rVV10 overbound 14 measured adatoms by a mean 12% of their bonds (0.41 eV), and RPBE erred by 5%. Against nine measured enthalpies of reactions among main-group gases, the bare electronic energies were off by a mean 2% (0.16 eV) in r²SCAN+rVV10, 8% in RPBE, 5% in rev-vdW-DF2 and 2% in HSE06. Against four of tungsten's fluorides, which also lack spin–orbit coupling, r²SCAN+rVV10 overbound by a mean 7% (0.9 eV). Removal energies haven't been checked against measurements, and aren't etch rates. They can jump by several eV between coverages, with how well the hole heals. Of about 1,600 whose remaining atoms another calculation also reached, a fifth were over 10% lower with the rest in its lowest known form. RPBE's removal energies can be far below the others'. In one test each on Si, TiN and HfO₂, relaxing the slabs in RPBE at its own volume raised them by 1, 5 and 19% (up to 0.65 eV), which closed under a fifth of that difference. A second search, twice as hard and from another seed, ended over 0.05 eV a cell above or below the first in 3 of 78 plain overlayers, and in 33 of 76 rebuilt layers. Those 33 differed by a median 3% of the mean reaction energy (0.04 eV), and four by over 10%. On the same structures and one k-point, VASP differed from our DFT code by a mean 0.7% in both 173 reaction energies (0.01 eV) and 100 removal energies (0.03 eV). Lower structures can still have been missed. A rebuilt layer's shift of levels depends on the structure that its search ended in, which all the methods share. In 76 such layers a second search moved it by a mean 22% (0.24 eV) in r²SCAN+rVV10, and by up to 2 eV, with a change of sign. It moved 78 plain overlayers' shifts by a mean 4%, and seven of those by 0.05 to 0.5 eV.", "lowest_structure_in_r²SCAN+rVV10": "Back bonds broken in the cell: 4. Added atoms that lie beneath a neighbour, other than H on N, O or a halogen: 0. Still whole: 0 of the 9 HCl. New bonds among the surface's own atoms: 7 Y–O.", "reaction_energies_eV (negative is downhill)": [{"reaction": "HCl(g) → HCl(surface, split or whole)", "mean_from_the_starting_surface": {"r²SCAN+rVV10": -2.65, "RPBE": -1.76, "rev-vdW-DF2": -2.35, "HSE06": -2.32}, "methods_on_its_sign": "they agree", "mean_from_6_to_9_in_the_cell": {"r²SCAN+rVV10": -2.13, "RPBE": -1.16, "rev-vdW-DF2": -1.84, "HSE06": -1.77}}], "taking_off_an_atom": {"about": "The energy to take one atom of the surface into the gas, alone or with ligands from within 5 Å. PET-MAD-S ranked up to 12 unlike atoms that have enough within that reach, mostly with only their own and the nearest others, and DFT relaxed what the easiest of those left behind. That had no further search, so each value is an upper bound on its reaction's energy in this cell. A lone atom was taken from a modified site. Bonds and moves are net changes, since a like atom can drop into the hole. Only these products were tried.", "from_this_surface": [{"leaves_as": "YCl₃(g)", "its_unpaired_electrons_in_r²SCAN+rVV10": 0, "energy_eV": {"r²SCAN+rVV10": 6.95, "RPBE": 4.0, "rev-vdW-DF2": 6.31, "HSE06": 5.56}, "methods_on_the_sign": "they agree", "bonds_cut": {"Y–O": 4, "Y–Cl": 5}, "net_bonds_gained_by_the_rest": {"Y–O": -1}, "its_ligands": "It had 2 of its 3 ligands, and took 1 from other atoms.", "atoms_tried": 12, "largest_move_of_the_rest_Å": 1.15}, {"leaves_as": "H₂O(g)", "its_unpaired_electrons_in_r²SCAN+rVV10": 0, "energy_eV": {"r²SCAN+rVV10": 1.42, "RPBE": 0.85, "rev-vdW-DF2": 1.27, "HSE06": 1.23}, "methods_on_the_sign": "they agree", "bonds_cut": {"Y–O": 3, "O–H": 1}, "net_bonds_gained_by_the_rest": {"Y–Cl": 2}, "its_ligands": "It had 1 of its 2 ligands, and took 1 from other atoms.", "atoms_tried": 12, "largest_move_of_the_rest_Å": 2.42}]}, "the_modified_layer": {"about": "All in r²SCAN+rVV10, as means over each group. For the surface's own atoms, two numbers are the values before and after the modification. Bonds are judged by distance. A back bond joins two of the starting surface's atoms, other than H and terminal groups, and counts as broken once it's 25% longer or another atom has gone into it. ICOHP (more negative for a stronger covalent bond, and not a bond energy) and the bond order ICOBI come from our DFT code's own, still provisional projection, and compare only between bonds of the same elements. Bader's charges are left out where their basins are in doubt. Löwdin's depend on the projection, and show only trends. An H on an anion can lie near enough to Y to count as bonded to it, here and in the removals, which is only a contact.", "added_atoms": [{"atoms": "8 Cl, bonded to 3 Y", "height_over_those_Å": 1.83, "Bader_charge_e": -0.79, "Löwdin_charge_e": -0.38, "Cl–Y": {"length_Å": 2.878, "range_Å": [2.73, 3.03], "ICOHP_eV": -2.16, "ICOBI": 0.31}}, {"atoms": "1 Cl, bonded to 1 Y", "height_over_those_Å": 2.86, "Bader_charge_e": -0.77, "Löwdin_charge_e": -0.54, "Cl–Y": {"length_Å": 2.862, "ICOHP_eV": -2.17, "ICOBI": 0.37}}, {"atoms": "9 H, bonded to 1 O", "height_over_those_Å": 0.95, "Bader_charge_e": 0.59, "Löwdin_charge_e": 0.4, "H–O": {"length_Å": 0.967, "ICOHP_eV": -9.2, "ICOBI": 0.78}}], "lowest_and_highest_added_atom_over_the_starting_top_Å": [0.07, 2.06], "mean_distance_to_the_nearest_like_added_atom_Å": {"H": 3.58, "Cl": 3.79}, "the_surface's_atoms": [{"atoms": "9 O, bonded to 1 H of the added atoms", "rise_Å": 0.25, "Bader_charge_e": [-1.45, -1.37], "change_of_Löwdin_charge_e": 0.02, "back_bonds_an_atom": {"before": 3.0, "kept": 2.9, "broken": 0.1, "new": {"Y": 0.1}}, "kept_back_bonds": {"to": "Y", "length_Å": [2.2, 2.379], "ICOHP_eV": [-4.45, -2.81], "ICOBI": [0.614, 0.341]}}, {"atoms": "4 Y, bonded to 1 Cl of the added atoms", "rise_Å": -0.02, "Bader_charge_e": [2.19, 2.24], "change_of_Löwdin_charge_e": 0.02, "back_bonds_an_atom": {"before": 5.5, "kept": 5.5}, "kept_back_bonds": {"to": "O", "length_Å": [2.268, 2.312], "ICOHP_eV": [-3.76, -3.37], "ICOBI": [0.507, 0.44]}}, {"atoms": "9 Y, bonded to 2 Cl of the added atoms", "rise_Å": 0.03, "Bader_charge_e": [2.19, 2.21], "change_of_Löwdin_charge_e": -0.05, "back_bonds_an_atom": {"before": 5.0, "kept": 4.7, "broken": 0.3, "new": {"O": 0.2}}, "kept_back_bonds": {"to": "O", "length_Å": [2.236, 2.28], "ICOHP_eV": [-4.0, -3.52], "ICOBI": [0.553, 0.467]}}, {"atoms": "1 Y, bonded to 3 Cl of the added atoms", "rise_Å": -0.12, "Bader_charge_e": [2.19, 2.19], "change_of_Löwdin_charge_e": -0.09, "back_bonds_an_atom": {"before": 5.0, "kept": 4.0, "broken": 1.0}, "kept_back_bonds": {"to": "O", "length_Å": [2.253, 2.223], "ICOHP_eV": [-3.95, -3.96], "ICOBI": [0.552, 0.538]}}], "broken_back_bonds_in_the_cell": 4}, "levels_eV": {"about": "The edges are the highest filled and lowest empty levels on the mesh, from the vacuum over the top face. The whole slab's are often states of its untreated back, so the upper half's take only levels with a third or more of their weight above about the starting slab's middle, and can jump by 1 eV or more as a level crosses that share. They are a thin slab's, which may be surface states, and aren't the bulk's ionisation energy or electron affinity.", "edges": {"r²SCAN+rVV10": {"before": {"whole_slab": [-5.7, -2.19], "upper_half": [-5.7, -2.19]}, "after": {"whole_slab": [-6.43, -2.96], "upper_half": [-7.06, -2.32]}}, "HSE06": {"before": {"whole_slab": [-6.37, -1.99], "upper_half": [-6.37, -1.99]}, "after": {"whole_slab": [-7.11, -2.78], "upper_half": [-7.76, -2.0]}}}, "rise_of_the_vacuum_level_over_the_held_atoms'_potential": {"r²SCAN+rVV10": 0.77, "RPBE": 0.83, "rev-vdW-DF2": 0.69, "HSE06": 0.79}}, "other_structures": {"others_that_r²SCAN+rVV10_relaxed_to_within_0.01_to_0.2_eV_a_cell": 2, "some_with_other_sites_or_bonds (which needn't be the next lowest)": [{"r²SCAN+rVV10_energy_above_this_one_eV_a_cell": 3.19, "added_atoms": "9 H bonded to 1 O; 5 Cl bonded to 3 Y; 2 Cl bonded to 1 Y; 2 Cl bonded to 2 Y. Broken bonds of the surface's own: 0."}]}, "structure": {"about": "Relaxed in r²SCAN+rVV10, in Cartesian Å, and without its 62 deepest atoms.", "cell": [[14.966, 0.0, 0.0], [-7.483, 12.961, 0.0], [0.0, 0.0, 28.0]], "added": ["Cl -7.46 12.93 12.09", "H 3.66 1.92 11.18", "H 7.32 8.83 11.18", "H 5.89 11.84 11.05", "H -0.21 1.95 11.05", "H -5.73 12.15 11.04", "H -2.01 11.79 11.03", "H 3.73 8.80 11.02", "H -1.77 5.26 11.02", "Cl 5.43 5.49 10.92", "Cl 7.43 1.98 10.91", "Cl 9.48 5.54 10.90", "Cl -3.74 8.79 10.87", "Cl 1.75 5.33 10.87", "Cl 1.96 11.77 10.86", "Cl 11.49 2.13 10.85", "Cl -0.01 8.64 10.75", "H 7.44 4.34 10.10"], "others": ["O 3.58 2.01 10.23", "O 7.43 8.86 10.22", "O 5.63 11.75 10.12", "O -5.52 11.95 10.11", "O -0.09 2.20 10.11", "O -2.00 11.87 10.07", "O 3.79 8.75 10.07", "O -1.79 5.31 10.06", "Y 7.48 12.96 9.23", "Y 3.85 12.91 9.23", "Y 1.81 3.14 9.22", "Y -5.67 9.83 9.22", "O 7.45 4.33 9.13", "Y 9.45 3.13 9.11", "Y 5.40 3.17 9.10", "Y 7.52 6.69 9.10", "Y -0.10 12.93 9.00", "Y -3.67 6.40 9.00", "Y 3.76 6.57 8.99", "Y -0.09 6.44 8.94", "Y 1.95 9.66 8.93", "Y -1.87 9.82 8.93", "Y 5.60 9.75 8.84", "Y -3.77 12.93 8.83", "Y -1.79 3.26 8.82", "O 11.19 4.20 8.52", "O 1.81 7.45 8.49", "O -1.95 7.67 8.49", "O 0.12 10.80 8.49", "O 5.68 7.57 8.47", "O 5.56 1.14 8.47", "O 9.48 0.95 8.43", "O 3.55 4.29 8.39", "O 9.42 7.74 8.39", "O 3.70 11.00 8.26", "O -3.91 10.67 8.25", "O 0.21 4.25 8.25", "O 13.09 0.97 8.14", "O 7.58 10.89 8.11", "O 1.74 1.12 8.11", "O 9.15 3.32 6.98", "O 5.76 3.36 6.97", "O 7.52 6.28 6.97", "O 11.31 6.26 6.76", "O 7.27 0.02 6.76", "O 3.86 6.66 6.75", "O -0.22 6.52 6.66", "O 1.94 9.51 6.66", "O -1.73 9.88 6.65", "O 5.45 9.54 6.61", "O -1.94 3.47 6.61", "O -3.51 12.90 6.61", "Y -2.10 7.72 6.18", "Y 0.25 10.90 6.18", "Y 1.83 7.29 6.18", "Y 9.10 1.18 6.15", "Y 9.39 7.28 6.14", "Y 3.95 4.49 6.14"]}, "beyond_DFT": {"method": "The RPA is exact exchange and the random-phase approximation's correlation on PBEsol's orbitals, in our DFT code, as single points without spin on the r²SCAN+rVV10 structures, and rSE adds renormalised single excitations. The slabs have one shifted k-point, or 2×2 where that needed a large correction, and 10 Å or more of vacuum, and the response a cutoff of 200 eV, with our DFT code's own corrections for the mesh and that cutoff. A 2×2 mesh moved three such energies by at most 2%, and six with large corrections by 1 to 22% (about 0.02 eV at most). 400 eV moved three on Si(100) by about 1%. These values haven't been checked against measurements.", "k_mesh": "1×1", "reaction": "HCl(g) → HCl(surface, split or whole)", "mean_from_the_starting_surface_eV": {"RPA": -2.45, "RPA+rSE": -2.47}, "doubts": ["rSE may overbind on a metal with an empty d shell: against 13 measured adsorptions on TiO₂ it did so by a mean 29% (0.23 eV), where the plain RPA erred by 8%."]}, "second_code": {"method": "r²SCAN+rVV10 single points on the same structures, in our DFT code and in VASP (600 eV), in eV. Both use one k-point, so they compare the codes and aren't converged values.", "HCl(g) → HCl(surface, split or whole)": {"our DFT code": -2.65, "VASP": -2.63}, "taking off YCl₃(g)": {"our DFT code": 6.94, "VASP": 6.96}}, "run_times": ["r²SCAN+rVV10 relaxation of the starting surface in our DFT code, with other functionals' single points (120 atoms): 1,367 s on 16 vCPUs (Intel Xeon).", "r²SCAN+rVV10 relaxations of a gas in our DFT code, with other functionals' single points, 3 runs (2 to 4 atoms): 227 to 800 s each on 8 vCPUs (AMD EPYC).", "relaxations with the treatment undone, on the learned potential PET-MAD-S (1.6): 32 s on 16 vCPUs (AMD EPYC 9755).", "HSE06 single points in our DFT code, from r²SCAN+rVV10's states (120 atoms): 60 s on one H200.", "basin hopping on the learned potentials PET-MAD-XS and PET-MAD-S (1.6), 4 runs (138 atoms): 2,442 to 7,383 s each on 16 vCPUs (AMD EPYC, Intel Xeon).", "relaxations with a learned potential, and not DFT, 5 runs (138 atoms): 1 to 25 s each on one shared H100.", "r²SCAN+rVV10 relaxations of a coverage's candidates in our DFT code, with other functionals' single points, 3 runs (138 atoms): 1,396 to 10,235 s each on 16 vCPUs (AMD EPYC 9755, Intel Xeon).", "r²SCAN+rVV10 relaxations of the surfaces that products leave behind, in our DFT code, with other functionals' single points (134 atoms): 4,563 s on 16 vCPUs (AMD EPYC 9755).", "HSE06 single points in our DFT code, from r²SCAN+rVV10's states (138 atoms): 172 s on one H100.", "single point with r²SCAN+rVV10 in our DFT code, 3 runs (120 to 138 atoms): 227 to 258 s each on 16 vCPUs (AMD EPYC 9755, Intel Xeon).", "the RPA on PBEsol's orbitals, in our DFT code, 3 runs (2 to 138 atoms): 12 to 136 s each on one H100."]}